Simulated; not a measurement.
{"formula": "Ba2LaTaO6", "space_group": "Fm-3m", "property": "refractive index and optical absorption", "method": {"name": "r²SCAN by independent particles, moved to HSE06's gap, without excitons, local fields, phonons or spin–orbit coupling", "program": "dft", "known_error": "In our tests on 54 crystals with direct gaps over 1.2 eV, it missed the refractive index measured below the gap by 3% on average, while Abbe numbers were about a quarter too high, and absorption near the edge was often only half the measured."}, "notes": ["r²SCAN misplaces the f levels of La, so the transitions from or to them are unreliable.", "The onsets share the error of HSE06's gap. In our tests on 35 oxides of early transition metals to which it gave over 4 eV, HSE06's gap was always wider than the measured one, mostly an edge of absorption, by 1.0 eV on average.", "The remaining notes are on the crystal's structure and ground state.", "In a wide-gap oxide of Ti, V, Nb, Ta, Mo or W, the gap in r²SCAN is typically 0 to 15% below the measured edge of absorption, by our tests."], "caution": "Some of these results are doubtful; see the notes after them.", "values": {"refractive_index_at_long_wavelengths": 2.01, "electronic_permittivity": 4.04, "refractive_index_at_589_nm": 2.05, "abbe_number": 35, "onset_of_direct_absorption_at_1_per_μm_eV": 5.17, "onset_above_band_gap_eV": 0.2, "onset_of_direct_absorption_at_10_per_μm_eV": 5.98, "direct_absorption_at_589_nm_per_μm": 0, "efficiency_of_an_ideal_solar_cell_0.5_μm_thick_by_direct_absorption_percent": 0.0}, "structure": {"cell": {"a": 8.697}, "sites": [["Ba", "8c", 0.25, 0.25, 0.25], ["La", "4a", 0, 0, 0], ["Ta", "4b", 0.5, 0.5, 0.5], ["O", "24e", 0.2711, 0, 0]], "relaxed_in": "r²SCAN", "starting_structure": "a calculated one from the Open Quantum Materials Database"}, "ground_state": {"method": "r²SCAN", "program": "dft", "energy_above_hull_meV_per_atom": 24, "magnetic_order": "none"}, "notes_on_the_results": {"notes": ["Every transition is moved up by 0.92 eV, which makes the least direct gap 4.97 eV, as in HSE06. That is also its band gap.", "The transition across r²SCAN's least direct gap, at Γ, is forbidden or nearly so: its Kane energy 2|p|²/m is under 0.01 eV. The first transition at that point whose mean Kane energy is 1 eV or more lies 0.99 eV higher.", "Up to 12 eV, the mean ε₂, smoothed by 0.1 eV, has peaks of 6.9 at 6.7 eV, 6.2 at 7.8 eV and 4.7 at 10.7 eV.", "Spin–orbit coupling, which is left out, narrows the least direct gap by 0.06 eV, and may move the onsets by as much.", "The remaining notes are on the crystal's structure and ground state.", "The crystal lies 24 meV per atom above another structure of this formula, one from the Materials Project in space group C2/m."]}, "run_times": {"this_property": ["HSE06 single point with band energies (10 atoms, 3×3×3 k-mesh, bands at 4 k-points): 9 s on 16 vCPUs (AMD EPYC).", "r²SCAN single point with independent-particle optics (10 atoms, 5×5×5 k-mesh, 101 bands, k·p interpolation between the k-points): 21 s on 4 vCPUs (AMD EPYC).", "r²SCAN single point with independent-particle optics (10 atoms, 5×5×5 k-mesh, 1 k-point for the optics, 47 empty bands): 7 s on 4 vCPUs (AMD EPYC).", "Together these used 4.3 vCPU-minutes."]}}